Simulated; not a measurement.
{"formula": "Ba2Hf3S8", "space_group": "C2/m", "property": "lattice thermal conductivity", "of": {"temperature_K": 300}, "method": {"name": "the phonons' Boltzmann equation with three-phonon, four-phonon and isotope scattering, and wave-like tunnelling between branches, on forces from r²SCAN+rVV10", "program": "The DFT code, phono3py 4.13 and FourPhonon 1.3, with our own scripts for the force constants", "known_error": "In our test of r²SCAN near 300 K on 44 crystals that are bonded in three dimensions, it lay typically 13% above single crystals' measured values and 50% above polycrystals', and one in ten was off by a factor of 2."}, "notes": ["The crystal is taken as perfectly ordered, and any mixing of its elements on one kind of site, as in a solid solution, would usually lower the conductivity, and greatly if their masses differ widely.", "The conductivity is a mean over directions, for the perfect lattice as it is at 0 K, whether or not that survives to this temperature.", "The force constants were fitted to the forces in 108 randomly displaced supercells, with Born charges found by perturbation theory with r²SCAN.", "The strongest bonds set the cubic forces' share, which says little of a loosely held atom.", "The carriers' medians are weighted by the heat that each mode carries, and that of the free path needn't be the product of the other two. These medians follow whichever modes still carry the heat, so more scattering can raise them.", "Branches are counted from the lowest at each wavevector.", "The phonons' mesh has 630 wavevectors, and a listed mode's share of the heat is that of all its equivalent wavevectors together. The modes nearest Γ also stand for the longer waves that the mesh misses, so their shares, and those of the lowest frequencies, depend on the mesh.", "Tunnelling between branches is in the conductivity, and is left out of the shares of the heat and of the medians.", "An element's sites are numbered in the order in which the structure lists them.", "Wavevectors q are in the reciprocal axes of the conventional cell.", "The values leave out spin–orbit coupling.", "The remaining notes are on the crystal's structure and ground state.", "The gap in r²SCAN+rVV10 is typically 20 to 30% too narrow, by our tests."], "values": {"conductivity_W_per_m_K": 2.9, "conductivity_by_axis_W_per_m_K": {"a": 2.5, "b": 2.5, "c": 3.7}, "isotopically_pure_conductivity_W_per_m_K": 2.9, "conductivity_in_100_nm_grains_W_per_m_K": 1.8, "conductivity_by_axis_within_one_100_nm_grain_W_per_m_K": {"a": 1.5, "b": 1.7, "c": 2.1}, "frequency_below_which_heat_is_carried_in_100_nm_grains_cm-1": {"50%": 40, "90%": 120}, "percent_of_heat_by_the_lowest_three_branches_in_100_nm_grains": 64, "lattice_thermal_diffusivity_mm2_per_s": 2.1, "isochoric_heat_capacity_MJ_per_m3_K": 1.42, "heat_carriers": {"median_free_path_nm": 57, "median_speed_km_per_s": 2.1, "median_lifetime_ps": 24, "percent_of_heat_capacity_that_carries_half_the_heat": 0.61}, "frequency_below_which_heat_is_carried_cm-1": {"50%": 30, "90%": 93}, "percent_of_heat_by_frequency_cm-1": {"0 to 20": 26, "20 to 40": 41, "40 to 60": 14, "60 to 80": 6, "80 to 100": 5, "100 to 120": 2, "120 to 140": 1, "over 140": 5}, "percent_of_heat_by_branch": {"1": 27, "2": 27, "3": 24, "4": 3, "5": 1, "6": 1, "7 to 39": 17}, "modes_that_carry_the_most_heat": [{"branch": 3, "at": "q = (1/5, 0, −1/9)", "equivalent_wavevectors": 2, "frequency_cm-1": 27, "speed_km_per_s": 4.1, "lifetime_ps": 68, "percent_of_heat": 2.9}, {"branch": 3, "at": "q = (1/5, 0, 0)", "equivalent_wavevectors": 2, "frequency_cm-1": 19, "speed_km_per_s": 4.0, "lifetime_ps": 83, "percent_of_heat": 2.5}, {"branch": 3, "at": "q = (0, 1/7, 0)", "equivalent_wavevectors": 2, "frequency_cm-1": 25, "speed_km_per_s": 3.8, "lifetime_ps": 57, "percent_of_heat": 2.4}, {"branch": 1, "at": "q = (0, 0, 1/9)", "equivalent_wavevectors": 2, "frequency_cm-1": 13, "speed_km_per_s": 2.2, "lifetime_ps": 190, "percent_of_heat": 2.3}, {"branch": 1, "at": "q = (1/5, 0, 0)", "equivalent_wavevectors": 2, "frequency_cm-1": 5, "speed_km_per_s": 2.3, "lifetime_ps": 210, "percent_of_heat": 2.2}, {"branch": 1, "at": "q = (1/5, 1/7, 0)", "equivalent_wavevectors": 4, "frequency_cm-1": 15, "speed_km_per_s": 2.6, "lifetime_ps": 70, "percent_of_heat": 2.2}, {"branch": 3, "at": "q = (1/5, 1/7, 0)", "equivalent_wavevectors": 4, "frequency_cm-1": 29, "speed_km_per_s": 3.9, "lifetime_ps": 30, "percent_of_heat": 2.1}, {"branch": 3, "at": "q = (0, 0, 1/9)", "equivalent_wavevectors": 2, "frequency_cm-1": 25, "speed_km_per_s": 4.1, "lifetime_ps": 47, "percent_of_heat": 2.0}], "heat_capacity_weighted_anharmonic_linewidth_percent_of_frequency": 2.2, "cubic_forces_at_classical_thermal_displacements_percent_of_harmonic": 18, "four_phonon_percent_of_heat_carrying_phonons_scattering": 5, "tunnelling_percent_of_conductivity": 5}, "structure": {"cell": {"a": 14.876, "b": 7.57, "c": 6.53, "beta": 108.08}, "sites": [["Ba", "4i", 0.2631, 0, 0.8274], ["Hf", "2a", 0, 0, 0], ["Hf", "4h", 0, 0.2617, 0.5], ["S", "4i", 0.0983, 0, 0.3969], ["S", "4i", 0.3909, 0, 0.5355], ["S", "8j", 0.0987, 0.2317, 0.8921]], "relaxed_in": "r²SCAN+rVV10", "starting_structure": "a calculated one from the Alexandria database"}, "ground_state": {"method": "r²SCAN+rVV10", "program": "dft", "energy_above_hull_meV_per_atom": 54, "magnetic_order": "none"}, "notes_on_the_results": {"notes": ["The conductivity would be 5% higher without four-phonon scattering, and 1% lower in the relaxation-time approximation.", "Our own correction for the longest sound waves, which phono3py's mesh samples poorly, gives 14% of the conductivity.", "The grains' walls are taken to scatter every phonon. The conductivity in grains includes 0.16 W/(m K) of tunnelling, which was calculated again with the walls' scattering added to the modes' widths. The values by axis within one grain include tunnelling.", "Tunnelling isn't calculated again for the mean values without four-phonon scattering and with one isotope of each element, but is held at 0.16 W/(m K).", "By the fitted force constants, the lowest optical mode at Γ is 59 cm⁻¹, with 69% of its kinetic energy on Hf (69% on Hf2), 21% on Ba and 10% on S; and the lowest mode of the waves that double the cell, at q = (1/2, 1/2, 1/2), is 22 cm⁻¹, with 49% of its kinetic energy on Hf (26% on Hf1 and 23% on Hf2), 28% on S (15% on S3 and 13% on S2) and 23% on Ba. Under 40 cm⁻¹ the fit can be off by tens of cm⁻¹, and can hide a weak instability. A mode can be low because its atoms are heavy, so these shares needn't show which atom is held most loosely.", "A separate calculation of its harmonic spectrum, by frozen waves, found no imaginary mode at its own wavevectors."]}, "run_times": {"this_property": ["Drawing of randomly displaced supercells: 2 s on 4 vCPUs (AMD EPYC).", "r²SCAN+rVV10 single point, 112 runs: from 8 s (39 atoms, 6 k-points) to 32 s (65 atoms, 2×2×2 k-mesh) on 16 vCPUs, summing to 31 min.", "r²SCAN DFPT permittivity and Born charges with their ground state (13 atoms, 48 k-points, further k-points of its own for the field's response): 44 s on 16 vCPUs (AMD EPYC).", "phono3py and FourPhonon, phonon Boltzmann transport with three-phonon scattering and randomly sampled four-phonon processes, after a fit of force constants to given forces (13 atoms, 630 three-phonon q-points): 7.1 min on 16 vCPUs (AMD EPYC).", "Together these used 10 vCPU-hours."]}}